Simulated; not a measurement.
{"material": "amorphous Dy₀.₈Ta₀.₂O₁.₇ on GaN", "family": "amorphous insulators on GaN and silicon carbide", "design": {"channel": "GaN", "host": "Dy", "guest": "Ta", "share": 0.2, "nitrogen": 0}, "what": "one periodic stack of amorphous Dy₀.₈Ta₀.₂O₁.₇ and GaN(0001), with two interfaces", "formula": "Dy32Ga120Ta8H18N120O77", "method": "Quenched from the melt with the learned potential PET-MAD, and partly relaxed in r²SCAN (our DFT code) with the channel's inner planes held. The barriers use this stack's line-up, HSE06 edges for the channel, and dielectric-dependent PBE0 edges for the vibrating glass. The channel is two mirrored halves, whose backs are capped with hydrogen and face each other across a gap.", "check_against_measurements": {"summary": "Barriers for holes were compared with 18 photoemission values from three groups, mostly of simple oxides on GaN. A change of insulator within one group's values was 0.63 eV off, against 1.03 eV for predicting no change, but among the metal oxides alone it was hardly better than predicting no change. Barriers for electrons failed the same check (1.6 eV off, no better than no change), and oxynitrides, the interface's own dipole and the other properties are unchecked.", "properties": {"barrier for holes": {"bar": "missed, with an error in a change of 0.63 eV, where 0.5 was allowed and predicting no change gives 1.03", "least_change_taken_as_resolved": "0.65 eV"}}, "failed": {"barrier for electrons": "an error in a change of 1.63 eV, against a bar of 0.50 and 1.60 for predicting no change"}}, "known_limit": "Against 12 measured cases on GaN and SiC, ten of this method's conduction edges were within about 0.8 eV, as often high as low. MgO's was about 3 eV too low, and that of an oxide of Al and Ti 1.5 eV too high. So a change in the barrier for electrons between insulators was no better than predicting none. Where our DFT code holds a lanthanide's 4f shell in the core, it uses pslibrary's PAW files with an added f projector. That projector was set by agreement with VASP, so a repeat in VASP isn't wholly independent.", "caveats": ["The learned potential treated Dy as Y. DFT has Dy with its 4f shell in the core, so the edges leave out any 4f levels.", "By our own rule, a cell is partly crystallised if its cations' strongest Bragg peak is over half a perfect crystal's. Glassy ones have 0.15 to 0.4 of it, and some lie between.", "The hybrid's gaps of these glasses can miss those of real films by about 2 eV either way. Silica's is 9.9 eV against a measured 8.9 (Afanas'ev and Stesmans, 2000), and MgO's barriers on GaN are 2.3 eV for holes and 0.1 for electrons, against a measured 1.2 and 2.8 (Supardan and colleagues, 2019)."], "quench_ps": 13.8, "partly_crystallised": false, "strongest_bragg_peak_of_the_cations": 0.371, "barriers_ev": {"electrons": 1.228, "holes": 1.375}, "r2scan_gap_at_one_k_point_ev": 1.925, "largest_force_left_ev_angstrom": 0.113, "structure_from_learned_potential": {"lattice_angstrom": [[9.567, 5.524, 0.0], [-9.567, 5.524, 0.0], [0.0, 0.0, 45.504]], "sites_fractional": [["Ga", 0.0007, 0.5042, 0.6198], ["Ga", 0.1708, 0.8416, 0.615], ["Ga", 0.0036, 0.0081, 0.6074], ["Ga", 0.1701, 0.3424, 0.6175], ["Ga", 0.3369, 0.6737, 0.6185], ["Ga", 0.341, 0.1764, 0.6127], ["Ga", 0.5082, 0.5081, 0.6172], ["Ga", 0.6718, 0.8418, 0.618], ["Ga", 0.4984, 0.0041, 0.6157], ["Ga", 0.6695, 0.3355, 0.6163], ["Ga", 0.8393, 0.6797, 0.6173], ["Ga", 0.8376, 0.1753, 0.6178], ["N", 0.1677, 0.6714, 0.6036], ["N", 0.3349, 0.0059, 0.6006], ["N", 0.1708, 0.1759, 0.6017], ["N", 0.3388, 0.5065, 0.6036], ["N", 0.5033, 0.8392, 0.603], ["N", 0.5077, 0.343, 0.6013], ["N", 0.6717, 0.6754, 0.6027], ["N", 0.8368, 0.0087, 0.6021], ["N", 0.6689, 0.1687, 0.6024], ["N", 0.8372, 0.5088, 0.6038], ["N", 0.0041, 0.8407, 0.6013], ["N", 0.0037, 0.3406, 0.6031], ["Ga", 0.1666, 0.6659, 0.5604], ["Ga", 0.3338, 0.0001, 0.5585], ["Ga", 0.1689, 0.1701, 0.5581], ["Ga", 0.3346, 0.5015, 0.5603], ["Ga", 0.4999, 0.8335, 0.5601], ["Ga", 0.5025, 0.3359, 0.559], ["Ga", 0.6672, 0.6676, 0.56], ["Ga", 0.8308, 0.0008, 0.5587], ["Ga", 0.6669, 0.1669, 0.5597], ["Ga", 0.8345, 0.5011, 0.5605], ["Ga", 0.0001, 0.8318, 0.5582], ["Ga", 0.0003, 0.3346, 0.5602], ["N", 0.0, 0.5, 0.5455], ["N", 0.1667, 0.8333, 0.5455], ["N", 0.0, 0.0, 0.5455], ["N", 0.1667, 0.3333, 0.5455], ["N", 0.3333, 0.6667, 0.5455], ["N", 0.3333, 0.1667, 0.5455], ["N", 0.5, 0.5, 0.5455], ["N", 0.6667, 0.8333, 0.5455], ["N", 0.5, 0.0, 0.5455], ["N", 0.6667, 0.3333, 0.5455], ["N", 0.8333, 0.6667, 0.5455], ["N", 0.8333, 0.1667, 0.5455], ["Ga", 0.0, 0.5, 0.5024], ["Ga", 0.1667, 0.8333, 0.5024], ["Ga", 0.0, 0.0, 0.5024], ["Ga", 0.1667, 0.3333, 0.5024], ["Ga", 0.3333, 0.6667, 0.5024], ["Ga", 0.3333, 0.1667, 0.5024], ["Ga", 0.5, 0.5, 0.5024], ["Ga", 0.6667, 0.8333, 0.5024], ["Ga", 0.5, 0.0, 0.5024], ["Ga", 0.6667, 0.3333, 0.5024], ["Ga", 0.8333, 0.6667, 0.5024], ["Ga", 0.8333, 0.1667, 0.5024], ["N", 0.1667, 0.6667, 0.4884], ["N", 0.3333, 1.0, 0.4884], ["N", 0.1667, 0.1667, 0.4884], ["N", 0.3333, 0.5, 0.4884], ["N", 0.5, 0.8333, 0.4884], ["N", 0.5, 0.3333, 0.4884], ["N", 0.6667, 0.6667, 0.4884], ["N", 0.8333, 1.0, 0.4884], ["N", 0.6667, 0.1667, 0.4884], ["N", 0.8333, 0.5, 0.4884], ["N", 0.0, 0.8333, 0.4884], ["N", 1.0, 0.3333, 0.4884], ["Ga", 0.1667, 0.6667, 0.4454], ["Ga", 0.3333, 1.0, 0.4454], ["Ga", 0.1667, 0.1667, 0.4454], ["Ga", 0.3333, 0.5, 0.4454], ["Ga", 0.5, 0.8333, 0.4454], ["Ga", 0.5, 0.3333, 0.4454], ["Ga", 0.6667, 0.6667, 0.4454], ["Ga", 0.8333, 1.0, 0.4454], ["Ga", 0.6667, 0.1667, 0.4454], ["Ga", 0.8333, 0.5, 0.4454], ["Ga", 0.0, 0.8333, 0.4454], ["Ga", 1.0, 0.3333, 0.4454], ["N", 0.0, 0.5, 0.4313], ["N", 0.1667, 0.8333, 0.4313], ["N", 0.0, 0.0, 0.4313], ["N", 0.1667, 0.3333, 0.4313], ["N", 0.3333, 0.6667, 0.4313], ["N", 0.3333, 0.1667, 0.4313], ["N", 0.5, 0.5, 0.4313], ["N", 0.6667, 0.8333, 0.4313], ["N", 0.5, 0.0, 0.4313], ["N", 0.6667, 0.3333, 0.4313], ["N", 0.8333, 0.6667, 0.4313], ["N", 0.8333, 0.1667, 0.4313], ["Ga", 0.0, 0.5, 0.3883], ["Ga", 0.1667, 0.8333, 0.3883], ["Ga", 0.0, 0.0, 0.3883], ["Ga", 0.1667, 0.3333, 0.3883], ["Ga", 0.3333, 0.6667, 0.3883], ["Ga", 0.3333, 0.1667, 0.3883], ["Ga", 0.5, 0.5, 0.3883], ["Ga", 0.6667, 0.8333, 0.3883], ["Ga", 0.5, 0.0, 0.3883], ["Ga", 0.6667, 0.3333, 0.3883], ["Ga", 0.8333, 0.6667, 0.3883], ["Ga", 0.8333, 0.1667, 0.3883], ["N", 0.1667, 0.6667, 0.3742], ["N", 0.3333, 1.0, 0.3742], ["N", 0.1667, 0.1667, 0.3742], ["N", 0.3333, 0.5, 0.3742], ["N", 0.5, 0.8333, 0.3742], ["N", 0.5, 0.3333, 0.3742], ["N", 0.6667, 0.6667, 0.3742], ["N", 0.8333, 1.0, 0.3742], ["N", 0.6667, 0.1667, 0.3742], ["N", 0.8333, 0.5, 0.3742], ["N", 0.0, 0.8333, 0.3742], ["N", 1.0, 0.3333, 0.3742], ["H", 0.3333, 1.0, 0.3518], ["H", 0.1667, 0.1667, 0.3518], ["H", 0.3333, 0.5, 0.3518], ["H", 0.5, 0.8333, 0.3518], ["H", 0.6667, 0.6667, 0.3518], ["H", 0.6667, 0.1667, 0.3518], ["H", 0.8333, 0.5, 0.3518], ["H", 0.0, 0.8333, 0.3518], ["H", 1.0, 0.3333, 0.3518], ["Ga", 0.9988, 0.5041, 0.9994], ["Ga", 0.1751, 0.8352, 0.9999], ["Ga", 0.0077, 0.9932, 0.9997], ["Ga", 0.1689, 0.3286, 0.0017], ["Ga", 0.3297, 0.6603, 0.9993], ["Ga", 0.3369, 0.1663, 0.0001], ["Ga", 0.4967, 0.4964, 0.9992], ["Ga", 0.6803, 0.8392, 0.9992], ["Ga", 0.5074, 0.9996, 0.9972], ["Ga", 0.6669, 0.3335, 0.9998], ["Ga", 0.8348, 0.6653, 0.9992], ["Ga", 0.8408, 0.168, 0.9995], ["N", 0.1687, 0.6662, 0.0142], ["N", 0.3424, 0.0024, 0.0133], ["N", 0.1701, 0.163, 0.0145], ["N", 0.3337, 0.4976, 0.0145], ["N", 0.5036, 0.8308, 0.0118], ["N", 0.5009, 0.3331, 0.0141], ["N", 0.6663, 0.6651, 0.0127], ["N", 0.8434, 0.0034, 0.0143], ["N", 0.6709, 0.166, 0.0127], ["N", 0.832, 0.4984, 0.0143], ["N", 0.0038, 0.8269, 0.0145], ["N", 0.0043, 0.3374, 0.0134], ["Ga", 0.1668, 0.6665, 0.0569], ["Ga", 0.3349, 0.0004, 0.0565], ["Ga", 0.1669, 0.1657, 0.0572], ["Ga", 0.3339, 0.5001, 0.0572], ["Ga", 0.5005, 0.8332, 0.0559], ["Ga", 0.5002, 0.3335, 0.0569], ["Ga", 0.6666, 0.6664, 0.0563], ["Ga", 0.8349, 0.0006, 0.0569], ["Ga", 0.667, 0.1663, 0.0562], ["Ga", 0.8333, 0.5, 0.0569], ["Ga", 0.0004, 0.8322, 0.057], ["Ga", 0.0004, 0.3342, 0.0567], ["N", 0.0, 0.5, 0.0711], ["N", 0.1667, 0.8333, 0.0711], ["N", 0.0, 0.0, 0.0711], ["N", 0.1667, 0.3333, 0.0711], ["N", 0.3333, 0.6667, 0.0711], ["N", 0.3333, 0.1667, 0.0711], ["N", 0.5, 0.5, 0.0711], ["N", 0.6667, 0.8333, 0.0711], ["N", 0.5, 0.0, 0.0711], ["N", 0.6667, 0.3333, 0.0711], ["N", 0.8333, 0.6667, 0.0711], ["N", 0.8333, 0.1667, 0.0711], ["Ga", 0.0, 0.5, 0.1141], ["Ga", 0.1667, 0.8333, 0.1141], ["Ga", 0.0, 0.0, 0.1141], ["Ga", 0.1667, 0.3333, 0.1141], ["Ga", 0.3333, 0.6667, 0.1141], ["Ga", 0.3333, 0.1667, 0.1141], ["Ga", 0.5, 0.5, 0.1141], ["Ga", 0.6667, 0.8333, 0.1141], ["Ga", 0.5, 0.0, 0.1141], ["Ga", 0.6667, 0.3333, 0.1141], ["Ga", 0.8333, 0.6667, 0.1141], ["Ga", 0.8333, 0.1667, 0.1141], ["N", 0.1667, 0.6667, 0.1282], ["N", 0.3333, 1.0, 0.1282], ["N", 0.1667, 0.1667, 0.1282], ["N", 0.3333, 0.5, 0.1282], ["N", 0.5, 0.8333, 0.1282], ["N", 0.5, 0.3333, 0.1282], ["N", 0.6667, 0.6667, 0.1282], ["N", 0.8333, 1.0, 0.1282], ["N", 0.6667, 0.1667, 0.1282], ["N", 0.8333, 0.5, 0.1282], ["N", 0.0, 0.8333, 0.1282], ["N", 1.0, 0.3333, 0.1282], ["Ga", 0.1667, 0.6667, 0.1712], ["Ga", 0.3333, 1.0, 0.1712], ["Ga", 0.1667, 0.1667, 0.1712], ["Ga", 0.3333, 0.5, 0.1712], ["Ga", 0.5, 0.8333, 0.1712], ["Ga", 0.5, 0.3333, 0.1712], ["Ga", 0.6667, 0.6667, 0.1712], ["Ga", 0.8333, 1.0, 0.1712], ["Ga", 0.6667, 0.1667, 0.1712], ["Ga", 0.8333, 0.5, 0.1712], ["Ga", 0.0, 0.8333, 0.1712], ["Ga", 1.0, 0.3333, 0.1712], ["N", 0.0, 0.5, 0.1853], ["N", 0.1667, 0.8333, 0.1853], ["N", 0.0, 0.0, 0.1853], ["N", 0.1667, 0.3333, 0.1853], ["N", 0.3333, 0.6667, 0.1853], ["N", 0.3333, 0.1667, 0.1853], ["N", 0.5, 0.5, 0.1853], ["N", 0.6667, 0.8333, 0.1853], ["N", 0.5, 0.0, 0.1853], ["N", 0.6667, 0.3333, 0.1853], ["N", 0.8333, 0.6667, 0.1853], ["N", 0.8333, 0.1667, 0.1853], ["Ga", 0.0, 0.5, 0.2283], ["Ga", 0.1667, 0.8333, 0.2283], ["Ga", 0.0, 0.0, 0.2283], ["Ga", 0.1667, 0.3333, 0.2283], ["Ga", 0.3333, 0.6667, 0.2283], ["Ga", 0.3333, 0.1667, 0.2283], ["Ga", 0.5, 0.5, 0.2283], ["Ga", 0.6667, 0.8333, 0.2283], ["Ga", 0.5, 0.0, 0.2283], ["Ga", 0.6667, 0.3333, 0.2283], ["Ga", 0.8333, 0.6667, 0.2283], ["Ga", 0.8333, 0.1667, 0.2283], ["N", 0.1667, 0.6667, 0.2424], ["N", 0.3333, 1.0, 0.2424], ["N", 0.1667, 0.1667, 0.2424], ["N", 0.3333, 0.5, 0.2424], ["N", 0.5, 0.8333, 0.2424], ["N", 0.5, 0.3333, 0.2424], ["N", 0.6667, 0.6667, 0.2424], ["N", 0.8333, 1.0, 0.2424], ["N", 0.6667, 0.1667, 0.2424], ["N", 0.8333, 0.5, 0.2424], ["N", 0.0, 0.8333, 0.2424], ["N", 1.0, 0.3333, 0.2424], ["H", 0.3333, 1.0, 0.2648], ["H", 0.1667, 0.1667, 0.2648], ["H", 0.3333, 0.5, 0.2648], ["H", 0.5, 0.8333, 0.2648], ["H", 0.6667, 0.6667, 0.2648], ["H", 0.6667, 0.1667, 0.2648], ["H", 0.8333, 0.5, 0.2648], ["H", 0.0, 0.8333, 0.2648], ["H", 1.0, 0.3333, 0.2648], ["O", 0.1752, 0.8711, 0.6554], ["Dy", 0.7179, 0.514, 0.6781], ["O", 0.7541, 0.2055, 0.8556], ["O", 0.8521, 0.6659, 0.7723], ["O", 0.9941, 0.7512, 0.7193], ["O", 0.1124, 0.5954, 0.9009], ["O", 0.2082, 0.475, 0.7788], ["O", 0.6766, 0.3293, 0.6565], ["O", 0.1019, 0.6769, 0.764], ["O", 0.7661, 0.4153, 0.9019], ["O", 0.2434, 0.9744, 0.759], ["O", 0.902, 0.7774, 0.8967], ["O", 0.1543, 0.2135, 0.7888], ["Dy", 0.9111, 0.036, 0.9354], ["O", 0.1639, 0.1524, 0.9111], ["Dy", 0.1554, 0.6341, 0.8082], ["O", 0.4182, 0.2868, 0.7558], ["O", 0.8414, 0.1853, 0.6579], ["Dy", 0.186, 0.1432, 0.7436], ["O", 0.3323, 0.696, 0.7161], ["O", 0.4703, 0.4651, 0.9581], ["Ta", 0.3127, 0.3025, 0.9337], ["O", 0.9964, 0.5235, 0.9588], ["O", 0.7328, 0.7902, 0.7172], ["Dy", 0.8985, 0.4945, 0.7474], ["Dy", 0.9369, 0.9703, 0.8056], ["Dy", 0.6579, 0.1423, 0.6836], ["O", 0.2858, 0.8936, 0.8476], ["O", 0.1851, 0.077, 0.6973], ["O", 0.9725, 0.2926, 0.9015], ["O", 0.5396, 0.1043, 0.7653], ["Dy", 0.4315, 0.5553, 0.8719], ["Dy", 0.7592, 0.5921, 0.819], ["O", 0.485, 0.2179, 0.8235], ["Dy", 0.3916, 0.3386, 0.8056], ["O", 0.4704, 0.0186, 0.6559], ["O", 0.5956, 0.9538, 0.7159], ["Ta", 0.05, 0.3119, 0.7969], ["O", 0.77, 0.4222, 0.8362], ["Dy", 0.1645, 0.6797, 0.6858], ["O", 0.5459, 0.1182, 0.8982], ["Dy", 0.6139, 0.9937, 0.868], ["O", 0.4196, 0.8128, 0.8961], ["Dy", 0.5105, 0.7852, 0.9386], ["O", 0.9842, 0.9566, 0.756], ["O", 0.6937, 0.8619, 0.6572], ["Ta", 0.0484, 0.8164, 0.7615], ["Dy", 0.1206, 0.4534, 0.9359], ["O", 0.596, 0.6711, 0.9088], ["Dy", 0.7817, 0.9918, 0.7431], ["O", 0.2779, 0.433, 0.9063], ["Dy", 0.1224, 0.25, 0.8729], ["O", 0.5965, 0.7779, 0.8523], ["O", 0.6756, 0.4722, 0.7245], ["Dy", 0.4014, 0.8889, 0.7435], ["O", 0.1887, 0.8639, 0.8988], ["O", 0.7095, 0.8703, 0.9589], ["O", 0.0191, 0.969, 0.9604], ["O", 0.4458, 0.5374, 0.7139], ["Dy", 0.3437, 0.3444, 0.6835], ["O", 0.3197, 0.6378, 0.9587], ["O", 0.2047, 0.3365, 0.7223], ["O", 0.2889, 0.8938, 0.706], ["Dy", 0.0124, 0.3049, 0.6899], ["Dy", 0.6575, 0.5078, 0.9323], ["O", 0.0614, 0.0659, 0.8459], ["Dy", 0.9297, 0.8864, 0.693], ["O", 0.3415, 0.6873, 0.6585], ["O", 0.0879, 0.4921, 0.7205], ["O", 0.1759, 0.3359, 0.6581], ["O", 0.521, 0.9981, 0.9551], ["Dy", 0.3555, 0.0138, 0.9306], ["O", 0.758, 0.2834, 0.7225], ["Ta", 0.741, 0.7682, 0.8787], ["O", 0.7192, 0.8475, 0.7819], ["Dy", 0.7126, 0.2289, 0.8089], ["O", 0.0547, 0.653, 0.8489], ["O", 0.697, 0.3768, 0.7753], ["O", 0.6575, 0.3358, 0.9592], ["O", 0.7733, 0.9496, 0.8927], ["Ta", 0.578, 0.2709, 0.7436], ["Dy", 0.5879, 0.309, 0.87], ["Ta", 0.3164, 0.0298, 0.6784], ["O", 0.3198, 0.3686, 0.8467], ["O", 0.5609, 0.5494, 0.7995], ["Dy", 0.5245, 0.7737, 0.8064], ["O", 0.8284, 0.6562, 0.9586], ["Dy", 0.6373, 0.6281, 0.7524], ["O", 0.5694, 0.9943, 0.8202], ["Ta", 0.2898, 0.5323, 0.7376], ["O", 0.3481, 0.189, 0.6526], ["O", 0.862, 0.1812, 0.9586], ["Ta", 0.2453, 0.7414, 0.8756], ["Dy", 0.925, 0.425, 0.8701], ["O", 0.4778, 0.176, 0.7052], ["O", 0.8599, 0.7123, 0.6576], ["O", 0.5293, 0.5078, 0.6581], ["Dy", 0.0698, 0.8787, 0.8588], ["O", 0.451, 0.6607, 0.761], ["O", 0.1772, 0.3143, 0.9604], ["Dy", 0.5341, 0.7495, 0.6886], ["O", 0.0079, 0.5035, 0.6602], ["O", 0.9495, 0.4082, 0.787], ["Dy", 0.0219, 0.7181, 0.9345], ["O", 0.6417, 0.5608, 0.8636], ["O", 0.3393, 0.1711, 0.9581], ["Dy", 0.3675, 0.9991, 0.8068], ["O", 0.8477, 0.8, 0.8404], ["O", 0.4627, 0.3375, 0.9061], ["O", 0.3051, 0.6493, 0.8462], ["O", 0.9384, 0.0919, 0.7097], ["O", 0.0772, 0.8664, 0.8049], ["O", 0.8801, 0.1409, 0.788], ["Dy", 0.7268, 0.2308, 0.9317], ["O", 0.2035, 0.8465, 0.9596], ["O", 0.057, 0.3612, 0.8359], ["O", 0.3492, 0.8044, 0.7896]]}, "structure_after_r2scan": {"lattice_angstrom": [[9.567, 5.524, 0.0], [-9.567, 5.524, 0.0], [0.0, 0.0, 45.504]], "sites_fractional": [["Ga", 0.9986, 0.4993, 0.6195], ["Ga", 0.1681, 0.8372, 0.6146], ["Ga", 0.0021, 0.0051, 0.6078], ["Ga", 0.1673, 0.3381, 0.6175], ["Ga", 0.334, 0.6704, 0.619], ["Ga", 0.3385, 0.1726, 0.6134], ["Ga", 0.5045, 0.5045, 0.6175], ["Ga", 0.6709, 0.8375, 0.6195], ["Ga", 0.4951, 0.0009, 0.6168], ["Ga", 0.6675, 0.3334, 0.6174], ["Ga", 0.8369, 0.6752, 0.6177], ["Ga", 0.8337, 0.1711, 0.6184], ["N", 0.1658, 0.6676, 0.6034], ["N", 0.333, 0.0029, 0.6008], ["N", 0.1693, 0.173, 0.6017], ["N", 0.3359, 0.5036, 0.6039], ["N", 0.5025, 0.8368, 0.604], ["N", 0.5052, 0.3397, 0.6018], ["N", 0.6692, 0.6717, 0.6031], ["N", 0.8341, 0.0048, 0.6027], ["N", 0.6655, 0.1664, 0.6031], ["N", 0.835, 0.5049, 0.604], ["N", 0.0012, 0.837, 0.6014], ["N", 0.0005, 0.3353, 0.6031], ["Ga", 0.1664, 0.6653, 0.5603], ["Ga", 0.334, 0.0001, 0.5587], ["Ga", 0.1688, 0.1698, 0.5583], ["Ga", 0.3342, 0.5011, 0.5605], ["Ga", 0.5, 0.8335, 0.5607], ["Ga", 0.5023, 0.3356, 0.5594], ["Ga", 0.6668, 0.6673, 0.5603], ["Ga", 0.8303, 0.0004, 0.5591], ["Ga", 0.6662, 0.1667, 0.5601], ["Ga", 0.8339, 0.5005, 0.5607], ["Ga", 0.9997, 0.8314, 0.5583], ["Ga", 0.9999, 0.3339, 0.5603], ["N", 0.0, 0.5, 0.5455], ["N", 0.1667, 0.8333, 0.5455], ["N", 0.0, 0.0, 0.5455], ["N", 0.1667, 0.3333, 0.5455], ["N", 0.3333, 0.6667, 0.5455], ["N", 0.3333, 0.1667, 0.5455], ["N", 0.5, 0.5, 0.5455], ["N", 0.6667, 0.8333, 0.5455], ["N", 0.5, 0.0, 0.5455], ["N", 0.6667, 0.3333, 0.5455], ["N", 0.8333, 0.6667, 0.5455], ["N", 0.8333, 0.1667, 0.5455], ["Ga", 0.0, 0.5, 0.5024], ["Ga", 0.1667, 0.8333, 0.5024], ["Ga", 0.0, 0.0, 0.5024], ["Ga", 0.1667, 0.3333, 0.5024], ["Ga", 0.3333, 0.6667, 0.5024], ["Ga", 0.3333, 0.1667, 0.5024], ["Ga", 0.5, 0.5, 0.5024], ["Ga", 0.6667, 0.8333, 0.5024], ["Ga", 0.5, 0.0, 0.5024], ["Ga", 0.6667, 0.3333, 0.5024], ["Ga", 0.8333, 0.6667, 0.5024], ["Ga", 0.8333, 0.1667, 0.5024], ["N", 0.1667, 0.6667, 0.4884], ["N", 0.3333, 1.0, 0.4884], ["N", 0.1667, 0.1667, 0.4884], ["N", 0.3333, 0.5, 0.4884], ["N", 0.5, 0.8333, 0.4884], ["N", 0.5, 0.3333, 0.4884], ["N", 0.6667, 0.6667, 0.4884], ["N", 0.8333, 1.0, 0.4884], ["N", 0.6667, 0.1667, 0.4884], ["N", 0.8333, 0.5, 0.4884], ["N", 0.0, 0.8333, 0.4884], ["N", 1.0, 0.3333, 0.4884], ["Ga", 0.1667, 0.6667, 0.4454], ["Ga", 0.3333, 1.0, 0.4454], ["Ga", 0.1667, 0.1667, 0.4454], ["Ga", 0.3333, 0.5, 0.4454], ["Ga", 0.5, 0.8333, 0.4454], ["Ga", 0.5, 0.3333, 0.4454], ["Ga", 0.6667, 0.6667, 0.4454], ["Ga", 0.8333, 1.0, 0.4454], ["Ga", 0.6667, 0.1667, 0.4454], ["Ga", 0.8333, 0.5, 0.4454], ["Ga", 0.0, 0.8333, 0.4454], ["Ga", 1.0, 0.3333, 0.4454], ["N", 0.0, 0.5, 0.4313], ["N", 0.1667, 0.8333, 0.4313], ["N", 0.0, 0.0, 0.4313], ["N", 0.1667, 0.3333, 0.4313], ["N", 0.3333, 0.6667, 0.4313], ["N", 0.3333, 0.1667, 0.4313], ["N", 0.5, 0.5, 0.4313], ["N", 0.6667, 0.8333, 0.4313], ["N", 0.5, 0.0, 0.4313], ["N", 0.6667, 0.3333, 0.4313], ["N", 0.8333, 0.6667, 0.4313], ["N", 0.8333, 0.1667, 0.4313], ["Ga", 0.0, 0.5, 0.3883], ["Ga", 0.1667, 0.8333, 0.3883], ["Ga", 0.0, 0.0, 0.3883], ["Ga", 0.1667, 0.3333, 0.3883], ["Ga", 0.3333, 0.6667, 0.3883], ["Ga", 0.3333, 0.1667, 0.3883], ["Ga", 0.5, 0.5, 0.3883], ["Ga", 0.6667, 0.8333, 0.3883], ["Ga", 0.5, 0.0, 0.3883], ["Ga", 0.6667, 0.3333, 0.3883], ["Ga", 0.8333, 0.6667, 0.3883], ["Ga", 0.8333, 0.1667, 0.3883], ["N", 0.1667, 0.6667, 0.3742], ["N", 0.3333, 1.0, 0.3742], ["N", 0.1667, 0.1667, 0.3742], ["N", 0.3333, 0.5, 0.3742], ["N", 0.5, 0.8333, 0.3742], ["N", 0.5, 0.3333, 0.3742], ["N", 0.6667, 0.6667, 0.3742], ["N", 0.8333, 1.0, 0.3742], ["N", 0.6667, 0.1667, 0.3742], ["N", 0.8333, 0.5, 0.3742], ["N", 0.0, 0.8333, 0.3742], ["N", 1.0, 0.3333, 0.3742], ["H", 0.3333, 1.0, 0.3518], ["H", 0.1667, 0.1667, 0.3518], ["H", 0.3333, 0.5, 0.3518], ["H", 0.5, 0.8333, 0.3518], ["H", 0.6667, 0.6667, 0.3518], ["H", 0.6667, 0.1667, 0.3518], ["H", 0.8333, 0.5, 0.3518], ["H", 0.0, 0.8333, 0.3518], ["H", 1.0, 0.3333, 0.3518], ["Ga", 0.9961, 0.5024, 0.0001], ["Ga", 0.1692, 0.8321, 0.0], ["Ga", 0.0027, 0.9926, 0.0], ["Ga", 0.1659, 0.3269, 0.0021], ["Ga", 0.3257, 0.6576, 0.9994], ["Ga", 0.3331, 0.1644, 0.0004], ["Ga", 0.4932, 0.4937, 0.9993], ["Ga", 0.6747, 0.8376, 0.999], ["Ga", 0.502, 0.9973, 0.9974], ["Ga", 0.6641, 0.3321, 0.0001], ["Ga", 0.8305, 0.6632, 0.9991], ["Ga", 0.8368, 0.1669, 0.9996], ["N", 0.1659, 0.665, 0.0145], ["N", 0.3376, 0.9997, 0.0133], ["N", 0.167, 0.1614, 0.0148], ["N", 0.3311, 0.4957, 0.0146], ["N", 0.499, 0.8291, 0.012], ["N", 0.4979, 0.3311, 0.0143], ["N", 0.6627, 0.6637, 0.0126], ["N", 0.8384, 0.0019, 0.0144], ["N", 0.6669, 0.164, 0.0128], ["N", 0.8291, 0.4971, 0.0146], ["N", 0.9995, 0.8254, 0.0145], ["N", 0.0015, 0.3355, 0.0136], ["Ga", 0.1666, 0.6666, 0.0569], ["Ga", 0.3344, 0.0, 0.0565], ["Ga", 0.1666, 0.1655, 0.0573], ["Ga", 0.3336, 0.5, 0.0572], ["Ga", 0.4999, 0.833, 0.0558], ["Ga", 0.4998, 0.3333, 0.057], ["Ga", 0.6662, 0.6663, 0.0562], ["Ga", 0.8342, 0.0004, 0.0569], ["Ga", 0.6664, 0.166, 0.0563], ["Ga", 0.8328, 0.5, 0.057], ["Ga", 0.9998, 0.8319, 0.0569], ["Ga", 0.9999, 0.334, 0.0568], ["N", 0.0, 0.5, 0.0711], ["N", 0.1667, 0.8333, 0.0711], ["N", 0.0, 0.0, 0.0711], ["N", 0.1667, 0.3333, 0.0711], ["N", 0.3333, 0.6667, 0.0711], ["N", 0.3333, 0.1667, 0.0711], ["N", 0.5, 0.5, 0.0711], ["N", 0.6667, 0.8333, 0.0711], ["N", 0.5, 0.0, 0.0711], ["N", 0.6667, 0.3333, 0.0711], ["N", 0.8333, 0.6667, 0.0711], ["N", 0.8333, 0.1667, 0.0711], ["Ga", 0.0, 0.5, 0.1141], ["Ga", 0.1667, 0.8333, 0.1141], ["Ga", 0.0, 0.0, 0.1141], ["Ga", 0.1667, 0.3333, 0.1141], ["Ga", 0.3333, 0.6667, 0.1141], ["Ga", 0.3333, 0.1667, 0.1141], ["Ga", 0.5, 0.5, 0.1141], ["Ga", 0.6667, 0.8333, 0.1141], ["Ga", 0.5, 0.0, 0.1141], ["Ga", 0.6667, 0.3333, 0.1141], ["Ga", 0.8333, 0.6667, 0.1141], ["Ga", 0.8333, 0.1667, 0.1141], ["N", 0.1667, 0.6667, 0.1282], ["N", 0.3333, 1.0, 0.1282], ["N", 0.1667, 0.1667, 0.1282], ["N", 0.3333, 0.5, 0.1282], ["N", 0.5, 0.8333, 0.1282], ["N", 0.5, 0.3333, 0.1282], ["N", 0.6667, 0.6667, 0.1282], ["N", 0.8333, 1.0, 0.1282], ["N", 0.6667, 0.1667, 0.1282], ["N", 0.8333, 0.5, 0.1282], ["N", 0.0, 0.8333, 0.1282], ["N", 1.0, 0.3333, 0.1282], ["Ga", 0.1667, 0.6667, 0.1712], ["Ga", 0.3333, 1.0, 0.1712], ["Ga", 0.1667, 0.1667, 0.1712], ["Ga", 0.3333, 0.5, 0.1712], ["Ga", 0.5, 0.8333, 0.1712], ["Ga", 0.5, 0.3333, 0.1712], ["Ga", 0.6667, 0.6667, 0.1712], ["Ga", 0.8333, 1.0, 0.1712], ["Ga", 0.6667, 0.1667, 0.1712], ["Ga", 0.8333, 0.5, 0.1712], ["Ga", 0.0, 0.8333, 0.1712], ["Ga", 1.0, 0.3333, 0.1712], ["N", 0.0, 0.5, 0.1853], ["N", 0.1667, 0.8333, 0.1853], ["N", 0.0, 0.0, 0.1853], ["N", 0.1667, 0.3333, 0.1853], ["N", 0.3333, 0.6667, 0.1853], ["N", 0.3333, 0.1667, 0.1853], ["N", 0.5, 0.5, 0.1853], ["N", 0.6667, 0.8333, 0.1853], ["N", 0.5, 0.0, 0.1853], ["N", 0.6667, 0.3333, 0.1853], ["N", 0.8333, 0.6667, 0.1853], ["N", 0.8333, 0.1667, 0.1853], ["Ga", 0.0, 0.5, 0.2283], ["Ga", 0.1667, 0.8333, 0.2283], ["Ga", 0.0, 0.0, 0.2283], ["Ga", 0.1667, 0.3333, 0.2283], ["Ga", 0.3333, 0.6667, 0.2283], ["Ga", 0.3333, 0.1667, 0.2283], ["Ga", 0.5, 0.5, 0.2283], ["Ga", 0.6667, 0.8333, 0.2283], ["Ga", 0.5, 0.0, 0.2283], ["Ga", 0.6667, 0.3333, 0.2283], ["Ga", 0.8333, 0.6667, 0.2283], ["Ga", 0.8333, 0.1667, 0.2283], ["N", 0.1667, 0.6667, 0.2424], ["N", 0.3333, 1.0, 0.2424], ["N", 0.1667, 0.1667, 0.2424], ["N", 0.3333, 0.5, 0.2424], ["N", 0.5, 0.8333, 0.2424], ["N", 0.5, 0.3333, 0.2424], ["N", 0.6667, 0.6667, 0.2424], ["N", 0.8333, 1.0, 0.2424], ["N", 0.6667, 0.1667, 0.2424], ["N", 0.8333, 0.5, 0.2424], ["N", 0.0, 0.8333, 0.2424], ["N", 1.0, 0.3333, 0.2424], ["H", 0.3333, 1.0, 0.2648], ["H", 0.1667, 0.1667, 0.2648], ["H", 0.3333, 0.5, 0.2648], ["H", 0.5, 0.8333, 0.2648], ["H", 0.6667, 0.6667, 0.2648], ["H", 0.6667, 0.1667, 0.2648], ["H", 0.8333, 0.5, 0.2648], ["H", 0.0, 0.8333, 0.2648], ["H", 1.0, 0.3333, 0.2648], ["O", 0.1678, 0.8592, 0.6548], ["Dy", 0.7041, 0.5124, 0.6793], ["O", 0.7338, 0.1903, 0.856], ["O", 0.8317, 0.6532, 0.7733], ["O", 0.9654, 0.7369, 0.7196], ["O", 0.0946, 0.58, 0.901], ["O", 0.1818, 0.4588, 0.7778], ["O", 0.6686, 0.3285, 0.6579], ["O", 0.0803, 0.6647, 0.7638], ["O", 0.7503, 0.3982, 0.9023], ["O", 0.2208, 0.9624, 0.7592], ["O", 0.8822, 0.7614, 0.8968], ["O", 0.1304, 0.1974, 0.7893], ["Dy", 0.8966, 0.0321, 0.9347], ["O", 0.1534, 0.144, 0.9119], ["Dy", 0.1348, 0.6179, 0.8076], ["O", 0.3939, 0.2721, 0.7558], ["O", 0.8276, 0.1745, 0.6585], ["Dy", 0.1609, 0.1293, 0.743], ["O", 0.3172, 0.6897, 0.7172], ["O", 0.463, 0.4569, 0.9585], ["Ta", 0.3028, 0.296, 0.9339], ["O", 0.9924, 0.5201, 0.9597], ["O", 0.7126, 0.7826, 0.7185], ["Dy", 0.8764, 0.4821, 0.748], ["Dy", 0.9169, 0.9559, 0.8058], ["Dy", 0.6467, 0.1397, 0.6846], ["O", 0.2644, 0.8778, 0.8474], ["O", 0.1635, 0.0608, 0.6966], ["O", 0.9595, 0.2762, 0.9018], ["O", 0.5188, 0.0945, 0.7666], ["Dy", 0.4147, 0.5443, 0.8714], ["Dy", 0.7349, 0.5743, 0.8192], ["O", 0.4645, 0.2037, 0.824], ["Dy", 0.3696, 0.3224, 0.8057], ["O", 0.4613, 0.011, 0.657], ["O", 0.5779, 0.9459, 0.7164], ["Ta", 0.0257, 0.2963, 0.7967], ["O", 0.7495, 0.407, 0.8374], ["Dy", 0.1525, 0.6688, 0.6854], ["O", 0.5253, 0.1026, 0.8982], ["Dy", 0.5912, 0.9779, 0.8679], ["O", 0.3989, 0.7952, 0.8955], ["Dy", 0.498, 0.7766, 0.9375], ["O", 0.961, 0.9437, 0.7563], ["O", 0.6946, 0.8504, 0.6591], ["Ta", 0.0258, 0.8031, 0.761], ["Dy", 0.1031, 0.4378, 0.9357], ["O", 0.5791, 0.658, 0.9091], ["Dy", 0.7626, 0.9824, 0.744], ["O", 0.2664, 0.4242, 0.9068], ["Dy", 0.108, 0.2352, 0.8731], ["O", 0.578, 0.7659, 0.8523], ["O", 0.6527, 0.4601, 0.7254], ["Dy", 0.3817, 0.8845, 0.7436], ["O", 0.1703, 0.848, 0.8986], ["O", 0.6962, 0.8687, 0.9589], ["O", 0.0038, 0.969, 0.961], ["O", 0.4321, 0.5331, 0.7138], ["Dy", 0.3351, 0.3373, 0.6841], ["O", 0.312, 0.6313, 0.9591], ["O", 0.1916, 0.3272, 0.7217], ["O", 0.2637, 0.8801, 0.7065], ["Dy", 0.0041, 0.2979, 0.6891], ["Dy", 0.6481, 0.4994, 0.9316], ["O", 0.0383, 0.0479, 0.847], ["Dy", 0.9052, 0.8775, 0.6928], ["O", 0.3329, 0.6816, 0.6591], ["O", 0.0712, 0.4812, 0.7203], ["O", 0.1687, 0.3264, 0.6581], ["O", 0.5077, 0.9948, 0.9551], ["Dy", 0.3359, 0.0039, 0.9302], ["O", 0.7363, 0.2721, 0.7245], ["Ta", 0.7226, 0.7555, 0.8787], ["O", 0.697, 0.8335, 0.7823], ["Dy", 0.6886, 0.2143, 0.8092], ["O", 0.036, 0.635, 0.8489], ["O", 0.6729, 0.3671, 0.7766], ["O", 0.6504, 0.3307, 0.9597], ["O", 0.7496, 0.934, 0.8936], ["Ta", 0.5568, 0.2609, 0.7445], ["Dy", 0.5691, 0.2941, 0.8701], ["Ta", 0.3, 0.0182, 0.6787], ["O", 0.3058, 0.3505, 0.8479], ["O", 0.5367, 0.5346, 0.8008], ["Dy", 0.5017, 0.7605, 0.8067], ["O", 0.8183, 0.6474, 0.9588], ["Dy", 0.6169, 0.6181, 0.7533], ["O", 0.5444, 0.9793, 0.8206], ["Ta", 0.2717, 0.5218, 0.7373], ["O", 0.3378, 0.1806, 0.6533], ["O", 0.8526, 0.1799, 0.9588], ["Ta", 0.2251, 0.7254, 0.8749], ["Dy", 0.9061, 0.4072, 0.87], ["O", 0.4573, 0.1593, 0.7063], ["O", 0.8532, 0.704, 0.658], ["O", 0.5184, 0.5016, 0.6586], ["Dy", 0.0479, 0.8598, 0.8583], ["O", 0.4275, 0.6403, 0.7624], ["O", 0.1693, 0.3093, 0.9611], ["Dy", 0.5207, 0.746, 0.6896], ["O", 0.0037, 0.4887, 0.6596], ["O", 0.9267, 0.3966, 0.788], ["Dy", 0.0094, 0.7027, 0.9339], ["O", 0.6229, 0.5469, 0.8643], ["O", 0.3278, 0.1632, 0.9587], ["Dy", 0.3438, 0.9852, 0.8067], ["O", 0.8278, 0.7838, 0.8402], ["O", 0.4518, 0.3247, 0.9071], ["O", 0.2869, 0.6338, 0.8452], ["O", 0.9249, 0.086, 0.7113], ["O", 0.0574, 0.8542, 0.8049], ["O", 0.8546, 0.1259, 0.7884], ["Dy", 0.7044, 0.2139, 0.9319], ["O", 0.1873, 0.8389, 0.9596], ["O", 0.0387, 0.3437, 0.8358], ["O", 0.3275, 0.7919, 0.7891]]}, "definitions": "The barrier for holes is the channel's valence edge less the insulator's, and that for electrons is the insulator's conduction edge less the channel's. By our own rule, the glass's valence edge passes over one filled level for every 20 anions, which in oxides usually puts it 0.2 to 0.7 eV under the highest, and with nitrogen can put it further. Its conduction edge passes over up to as many empty levels that are spread over fewer than ten atoms.", "run_times": ["r²SCAN and HSE06 on the channel's crystal in our DFT code (4 atoms): 11 s on 16 vCPUs (Intel Xeon).", "melt, quench and vibrations of the glass with PET-MAD, 6 runs (97 atoms): 867 to 1,412 s each on 4 vCPUs (Intel Xeon).", "r²SCAN relaxation of the glass in our DFT code, 6 runs (97 atoms): 192 to 1,013 s each on 16 vCPUs (Intel Xeon).", "levels of the glass in our DFT code, once with HSE06 and twice with dielectric-dependent PBE0, 6 runs (97 atoms): 287 to 488 s each on 16 vCPUs (Intel Xeon).", "melt and quench of the insulator on the channel with PET-MAD, 10 runs (285 atoms): 912 to 1,509 s each on 16 vCPUs (AMD EPYC, Intel Xeon).", "r²SCAN relaxation of the stack in our DFT code, 10 runs (375 atoms): 426 to 1,205 s each on 16 vCPUs (Intel Xeon)."]}